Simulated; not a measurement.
{"formula": "Ba2FeRuO6", "space_group": "Fm-3m", "property": "relaxed structure and formation energy", "method": {"name": "r²SCAN+U (U = 2.5 eV on Fe)", "program": "dft", "known_error": "On oxides and halides with a U in our tests, it missed measured formation enthalpies by 0.03 eV per atom and volumes by 1% on average. Its competing phases and elements may have used any of our builds. Put on one zero, their energies agreed within 0.13 meV per atom in nine of ten, but about one magnetic run in fifty ended in another state."}, "notes": ["A learned potential took the relaxation's first steps, and DFT finished it. No distortion of lower symmetry was looked for, except any that an order of spins or orbitals brings, so the crystal may be unstable against one.", "The hull is built from a list of measured and predicted phases of these elements, in the same method. Most of those were relaxed by a learned potential and then loosely by DFT, which in a few left the potential's cell as it was.", "The energies of the metals with a U, and of O₂, F₂ and Cl₂, each have a shift that is fitted to measured formation enthalpies.", "The formation energy is relative to bcc Ba, Fe's fitted energy, hcp Ru and O₂'s fitted energy.", "Our list of phases has no other structure of this formula, so none was compared.", "Its gap is called direct or indirect in the zone of the magnetic cell, which is twice as large as the crystal's primitive cell and folds its bands.", "The calculation leaves out spin–orbit coupling, which is strong on Ru, and can change or remove the moments, and with them the order and any gap.", "r²SCAN+U can choose the wrong magnetic order, or give one to a crystal that really has none."], "caution": "Some of these results are doubtful; see the notes after them.", "values": {"formation_energy_eV_per_atom": -2.263, "energy_above_hull_meV_per_atom": 0, "band_gap_eV": 1.1, "gap_is_direct": true, "least_direct_gap_eV": 1.1, "density_g_per_cm3": 6.78, "volume_Å3_per_atom": 12.92, "magnetic_order": "antiferromagnetic", "kind_of_order_is_decided_in_this_method": true, "net_moment_μB_per_formula_unit": 0.0, "dimensions_of_bonding": 3, "is_polar": false, "nearest_neighbours_Å": {"Ru–O": 1.97, "Fe–O": 2.04, "Ba–O": 2.84}, "neighbours": {"Ba": "12 O at 2.84 Å [BaO₁₂ cuboctahedron]", "Fe": "6 O at 2.04 Å [FeO₆ octahedron]", "Ru": "6 O at 1.97 Å [RuO₆ octahedron]", "O": "1 Ru at 1.97 Å, 1 Fe at 2.04 Å (Ru–O–Fe 180°) and 4 Ba at 2.84 Å"}, "shortest_distances_of_other_pairs_Å": {"Ba–Fe": 3.48, "Ba–Ru": 3.48}, "lowest_mixture_of_other_formulas": [{"formula": "Ba3Fe2RuO9", "space_group": "P6_3mc", "share_of_atoms": 0.5, "formation_energy_eV_per_atom": -2.244, "structure_is_by_analogy": true}, {"formula": "Ba3FeRu2O9", "space_group": "P6_3/mmc", "share_of_atoms": 0.5, "formation_energy_eV_per_atom": -2.229, "structure_is_from": "the Materials Project"}], "energy_above_that_mixture_meV_per_atom": -26}, "structure": {"cell": {"a": 8.026}, "sites": [["Ba", "8c", 0.25, 0.25, 0.25], ["Fe", "4a", 0, 0, 0], ["Ru", "4b", 0.5, 0.5, 0.5], ["O", "24e", 0.2544, 0, 0]], "relaxed_in": "r²SCAN+U (U = 2.5 eV on Fe)", "before_relaxation": {"source": "a calculated one from the Alexandria database", "space_group": "Fm-3m", "cell": {"a": 8.129}, "sites": [["Ba", "8c", 0.25, 0.25, 0.25], ["Fe", "4a", 0, 0, 0], ["Ru", "4b", 0.5, 0.5, 0.5], ["O", "24e", 0.2536, 0, 0]]}}, "notes_on_the_results": {"notes": ["Through its 12 O, Ba shares faces with 6 Ba, 4 Fe and 4 Ru, and corners with 12 Ba. Through its 6 O, Fe shares faces with 8 Ba, and corners with 6 Ru. Through its 6 O, Ru shares faces with 8 Ba, and corners with 6 Fe.", "The relaxed crystal is itself among the listed phases, one from our own calculations.", "In its magnetic order, a distortion shifts atoms by up to 0.05 Å, which is averaged out in the structure that is given. Before that averaging, Fe has 6 O (3 at 2.01 and 3 at 2.08 Å).", "Occupations of the d shells' natural orbitals, out of 1 for each spin, with U = 2.5 eV on Fe: Fe, majority 1.00 × 3, 0.98 × 2 and minority 0.22 × 2, 0.14 × 2, 0.13.", "The crystal has moments on Ru, which has no U, and in our tests on such compounds the gap in r²SCAN+U was typically a third of HSE06's."]}, "run_times": {"relaxation_and_ground_state": ["The learned potential PET-OMat, first guess at the structure, which DFT may not use (10 atoms): 6 s on 4 vCPUs (Intel Xeon).", "r²SCAN+U single point, 12 runs: from 5 s (10 atoms, 5×5×5 k-mesh, light settings) to 29 s (20 atoms, 108 k-points, spin-polarised, light settings) on 4 vCPUs (AMD EPYC), summing to 2.5 min.", "r²SCAN+U single point, 2 runs (spin-polarised): 16 s (40 atoms, 54 k-points, light settings) and 20 s (20 atoms, 196 k-points) on 16 vCPUs (AMD EPYC).", "r²SCAN+U search for the lowest filling of the orbitals (10 atoms, 3×3×3 k-mesh, spin-polarised, light settings): 9 s on 4 vCPUs (AMD EPYC).", "r²SCAN+U relaxation (10 atoms, 5×5×5 k-mesh, spin-polarised, 5 steps): 16 s on 4 vCPUs (AMD EPYC).", "r²SCAN+U relaxation, 2 runs (20 atoms, spin-polarised): 11 s (36 k-points, 5 steps) and 13 s (32 k-points, 6 steps) on 16 vCPUs (AMD EPYC).", "r²SCAN+U single point with band energies, 2 runs (20 atoms, 196 k-points, spin-polarised): 20 s (bands at 47 k-points) and 22 s (bands at 39 k-points) on 16 vCPUs (AMD EPYC).", "Together these used 39 vCPU-minutes."]}}